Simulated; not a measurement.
{"formula": "SiO2", "space_group": "P3_221", "property": "point defect", "of": {"defect": "interstitial Fe"}, "method": {"name": "DD-RSH-CAM supercell at one k-point, with the atoms relaxed from where r²SCAN left them after a search in PBEsol, and corrected for its size", "program": "VASP 6.6.1, with our DFT code for the band gap and the permittivities, and pydefect 0.10.1 for the correction", "known_error": "Only four levels of V to Ni in semiconductors were checked, which were 0.5 eV from measured ones on average and up to 1.2; those tests had no relaxation in the hybrid. This method failed a later check on impurities of many sorts, though it would have passed without the cases in Ge. It missed 6 of 24 measured levels, and we allowed at most a fifth. With each missed one put at a band edge, it was off by 19% of the gap on average, and a guess of mid-gap by 28%. That leaves out 82 more, which it hadn't settled or hadn't been run for. Of the 17 in hosts other than Ge it missed 3, and was off by 14%, against that guess's 25%."}, "notes": ["Charges from +4 to −4 were calculated, in a supercell of 72 atoms whose images lie 9.8 Å apart. There, at one mean-value k-point, away from Γ, VASP relaxed 51 defect structures with PBEsol, and then, with r²SCAN, the best at each charge that the defect held. A relaxation stops, often at its first step in the second functional, once it is predicted to gain under 4 meV more in the first or 8 meV in the second, and that gain is counted. One that runs out of steps may have up to 50 meV left. The size correction (after Kumagai and Oba) uses a static permittivity of 4.4 to 4.6 by axis.", "Only its likeliest places were calculated, so a lower one may have been missed.", "The remaining notes are on the crystal's structure and ground state.", "The gap in r²SCAN is typically 20 to 30% too narrow, by our tests."], "caution": "Some of these results are doubtful; see the notes after them.", "structure": {"cell": {"a": 4.923, "c": 5.418}, "sites": [["Si", "3a", 0.4693, 0, "2/3"], ["O", "6c", 0.1448, 0.7315, 0.5483]], "relaxed_in": "r²SCAN", "starting_structure": "a measured one from the Crystallography Open Database"}, "values": {"stable_charges": null, "transition_levels": null}, "ground_state": {"method": "r²SCAN", "program": "our DFT code", "energy_above_hull_meV_per_atom": 0, "magnetic_order": "none"}, "notes_on_the_results": {"notes": ["The defect's levels aren't settled, since at a charge of −4 the whole cell rearranged. Started from the same rearrangement, the perfect supercell gains nothing that matters in PBEsol, so the rearrangement is the defect's own, and reaches too far for this cell. The study goes on without counting those runs of the defect, so none of the numbers below is settled.", "VASP then relaxed the perfect cell and eleven of the defect's structures in DD-RSH-CAM, on the same lattice. The perfect cell's atoms moved by up to 0.12 Å, which gained 1.12 eV, and the defect's structures were given the same moves beforehand. The valence-band top is the perfect cell's highest level, moved by r²SCAN's step from its k-point to the true top. The gap of 10.94 eV is DD-RSH-CAM's by our DFT code on r²SCAN's structure, plus the 0.09 eV by which relaxing widened it at the cell's k-point. DD-RSH-CAM's share of exact exchange falls from 100% at short range to 42% at long range, which is the inverse of the crystal's electronic permittivity, and is half way between at 0.3 Å.", "Its levels in DD-RSH-CAM aren't settled, since not every run finished soundly.", "Counting from the valence-band top, the study from r²SCAN's energies, in HSE06's gap of 7.8 eV, has (+3/+2) at 0.09 eV; (+2/+1) at 3.56 eV; (+1/−1) at 6.06 eV. That puts (+3/+2) 7.68 eV, (+2/+1) 4.22 eV and (+1/−1) 1.72 eV below HSE06's conduction-band bottom.", "These further numbers aren't settled. Another state at a charge of −4 isn't counted, since the whole cell rearranged before the hybrid's own relaxation. If it is counted, then by DD-RSH-CAM's own states, at +4, +3, +2, +1, 0, −1, −2, −3 and −4, (+4/+3) lies 1.06 eV above the valence-band top, (+3/+2) lies 1.48 eV above the valence-band top, (+2/+1) lies 3.87 eV below the conduction-band bottom, (+1/−1) lies 2.25 eV below the conduction-band bottom, (−1/−3) lies 0.23 eV below the conduction-band bottom and the uncounted state at a charge of −4 misses being stable by 2.39 eV.", "No functional gave this defect settled charges or levels, so there are none to compare.", "Across a series of dopants between the atoms in this crystal, r²SCAN and HSE06 agree on the trend of the levels that both give as values. Among 7 dopants, 26 pairs of those levels have the same charges and lie at least 5% of the gap apart in some functional, and both put 26 of these pairs in the same order. That leaves out any level that one of them doesn't settle, on which they may agree less. On whether a dopant can turn positive, negative, both or neither anywhere in the gap, they agree for 8 of the 8 whose stable charges both give. DD-RSH-CAM has too few of those levels to be compared."]}, "run_times": {"this_property": ["Our DFT code, r²SCAN DFPT permittivity and Born charges with their ground state (9 atoms, 5×5×5 k-mesh, further k-points of its own for the field's response): 7 s on 4 vCPUs (AMD EPYC 9R45).", "Our DFT code, RPA@r²SCAN dielectric matrix at one q-point with its ground state (9 atoms, 9 k-points, 1,021 empty bands, 150 eV screening cutoff): 10 s on 16 vCPUs (AMD EPYC).", "Our DFT code, DD-RSH-CAM single point (9 atoms, 4×4×4 k-mesh): 12 s on 16 vCPUs (AMD EPYC).", "Our DFT code, DD-RSH-CAM's screened stand-in single point with band energies (9 atoms, 4×4×4 k-mesh, bands at 3 k-points): 17 s on 16 vCPUs (AMD EPYC).", "Our DFT code, r²SCAN single point (9 atoms, 5×5×5 k-mesh): 3 s on 4 vCPUs (AMD EPYC).", "Our DFT code, HSE06 single point with band energies (9 atoms, 4×4×4 k-mesh, bands at 3 k-points): 11 s on 16 vCPUs (AMD EPYC).", "Our DFT code, r²SCAN single point with band energies (9 atoms, 180 k-points, bands at 4 k-points): 4 s on 4 vCPUs (AMD EPYC).", "Our DFT code, r²SCAN DFPT Γ-point phonons, permittivity and Born charges with their ground state (9 atoms, 5×5×5 k-mesh, further k-points of its own for the field's response): 11 s on 16 vCPUs (AMD EPYC).", "pydefect, finite-size charge corrections, 69 runs: 1 to 4 s each on 4 vCPUs, summing to 2.7 min.", "Its runs, timed or not, include those on the perfect crystal, and the semilocal search for the defect's structures."]}}